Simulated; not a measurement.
{"formula": "CsHoZnTe3", "space_group": "Cmcm", "property": "relaxed structure and ground state", "method": {"name": "revPBE", "program": "our DFT code", "in_general": "The crystal is relaxed with density functional theory in our DFT code, a plane-wave PAW code, using revPBE, a GGA functional, with spin. DFT starts from a learned potential's guess (PET-MAD or PET-OMat) where that lies near the starting structure, and from the starting structure too where the guess goes far. A few collinear magnetic orders are tried wherever a moment survives, and the relaxation keeps the starting symmetry unless such an order lowers it. All this is at 0 K, for perfectly ordered crystals, without zero-point energy, spin–orbit coupling, a Hubbard U or long-range dispersion forces.", "caveats": ["Holding 4f in the core can leave false steps in formation energy against La and Lu, which keep it in the valence. We haven't measured them in revPBE. A frozen 4f shell overstates the lanthanides' contraction. In our r²SCAN tests against measured cells, insulators' volumes were typically 2% too large with Pr or Nd and 1 to 2% too small with Dy to Tm, against 0.5% too large with Y, La or Lu.", "Spin–orbit coupling, which is left out, may narrow this gap. In our tests on 257 tellurides, pooled over methods from PBE and r²SCAN to hybrids and G₀W₀, it took 0.2 eV off the gap in the median, and up to 0.6.", "Our PAW files hold the 4f electrons of Ho in the core, as those of a trivalent ion, so its 4f moments and levels are left out unless a method treats that shell by name."]}, "notes": ["Ho is calculated as trivalent, with its 4f electrons held in the core, so their moment and levels are left out. Its PAW file is pslibrary's, regenerated by Quantum ESPRESSO 7.5's atomic code with an added f projector that was set by agreement with VASP.", "Holding 4f in the core can leave false steps in formation energy against La and Lu, which keep it in the valence. We haven't measured them in revPBE. A frozen 4f shell overstates the lanthanides' contraction. In our r²SCAN tests against measured cells, insulators' volumes were typically 2% too large with Pr or Nd and 1 to 2% too small with Dy to Tm, against 0.5% too large with Y, La or Lu."], "structure": {"cell": {"a": 4.486, "b": 17.823, "c": 11.848}, "sites": [["Cs", "4c", 0, 0.2504, 0.25], ["Ho", "4a", 0, 0, 0], ["Zn", "4c", 0, 0.5336, 0.25], ["Te", "4c", 0, 0.9407, 0.25], ["Te", "8f", 0, 0.3858, 0.5594]], "relaxed_in": "revPBE", "starting_structure": "a measured one from the Crystallography Open Database", "before_relaxation": {"space_group": "Cmcm", "cell": {"a": 4.376, "b": 16.721, "c": 11.582}, "sites": [["Cs", "4c", 0, 0.2555, 0.25], ["Ho", "4a", 0, 0, 0], ["Zn", "4c", 0, 0.5397, 0.25], ["Te", "4c", 0, 0.9411, 0.25], ["Te", "8f", 0, 0.3776, 0.556]]}}, "values": {"volume_Å3_per_atom": 39.47, "density_g_per_cm3": 5.23, "formation_energy_eV_per_atom": -1.118, "band_gap_eV": 1.51, "least_direct_gap_eV": 1.51, "magnetic_order_without_4f_moments": "none"}, "measured": ["Measured at 153 K: a = 4.376 Å, b = 16.721 Å and c = 11.582 Å (Yao et al., Inorganic Chemistry, 2004; COD 4312035). The relaxed volume is 11.8% larger. In the measured cell, the relaxed fractional coordinates put every atom within 0.15 Å of its measured place."], "notes_on_the_results": {"notes": ["Relaxed CsHoZnTe₃: space group Cmcm, 12 atoms in the primitive cell, 39.47 Å³ per atom, 5.23 g/cm³", "Neighbours: Cs has 8 Te (4 at 4.00, 2 at 4.07 and 2 at 4.39 Å). Ho has 6 Te (4 at 3.11 and 2 at 3.15 Å) [HoTe₆ octahedron]. Zn has 4 Te (2 at 2.68 and 2 at 2.79 Å) [ZnTe₄ tetrahedron, angles 107 to 115°]. Te1 has 2 Zn at 2.79 Å (107° apart), 2 Ho at 3.15 Å and 2 Cs at 4.07 Å. Te2 has 1 Zn at 2.68 Å, 2 Ho at 3.11 Å and 3 Cs (2 at 4.00 and 1 at 4.39 Å). The shortest Ho–Zn distance is 3.76 Å.", "Formation energy: −1.118 eV per atom, from bcc Cs (space group Im-3m), hcp Ho (space group P6_3/mmc), hcp Zn (space group P6_3/mmc) and trigonal Te (space group P3_121).", "Magnetism: no moments survive from a start with parallel spins. Ho's 4f moment is left out, since its 4f electrons are held in the core.", "Band gap (revPBE): 1.51 eV, direct, at Γ. Spin–orbit coupling, which is left out, may narrow this gap. In our tests on 257 tellurides, pooled over methods from PBE and r²SCAN to hybrids and G₀W₀, it took 0.2 eV off the gap in the median, and up to 0.6."]}, "run_times": {"this_calculation": ["Our DFT code, revPBE single point (12 atoms, 24 k-points, spin-polarised): 20 s on 4 vCPUs (AMD EPYC).", "Our DFT code, revPBE relaxation (12 atoms, 24 k-points, 9 steps): 48 s on 4 vCPUs (AMD EPYC).", "Our DFT code, revPBE relaxation (12 atoms, 120 k-points, 2 steps): 11 s on 16 vCPUs (AMD EPYC).", "Our DFT code, revPBE single point with band energies, 2 runs (12 atoms, 24 k-points): 14 s (bands at 4 k-points) and 27 s (bands at 48 k-points) on 4 vCPUs (AMD EPYC).", "Together these used 10 vCPU-minutes."]}}